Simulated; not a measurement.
{"formula": "Cs2I4O11", "space_group": "P2_1/c", "property": "point defect", "of": {"defect": "Na on Cs's site", "site": ["Cs", "4e", 0.1247, 0.2459, 0.0606]}, "method": {"name": "HSE06 supercell at one k-point, with the atoms held where r²SCAN left them after a search in PBEsol, and corrected for its size", "program": "VASP 6.6.1, with our DFT code for the band gap and the permittivities, and pydefect 0.10.1 for the correction"}, "notes": ["The remaining notes are on the crystal's structure and ground state.", "The gap in r²SCAN is typically 20 to 30% too narrow, by our tests."], "caution": "Some of these results are doubtful; see the notes after them.", "values": {"host_band_gap_eV": 4.33, "stable_charges": [4, 0, -2], "transition_levels": [{"charges": "+4/0", "above_valence_band_eV": 1.06, "below_conduction_band_eV": 3.27}, {"charges": "0/-2", "above_valence_band_eV": 2.9, "below_conduction_band_eV": 1.43}]}, "structure": {"cell": {"a": 12.818, "b": 7.474, "c": 16.241, "beta": 121.85}, "sites": [["Cs", "4e", 0.1247, 0.2459, 0.0606], ["Cs", "4e", 0.37, 0.2474, 0.4288], ["I", "4e", 0.009, 0.5166, 0.2343], ["I", "4e", 0.2324, 0.7207, 0.731], ["I", "4e", 0.27, 0.7232, 0.4953], ["I", "4e", 0.4929, 0.037, 0.738], ["O", "4e", 0.0613, 0.7455, 0.7202], ["O", "4e", 0.0776, 0.5317, 0.8936], ["O", "4e", 0.1074, 0.1147, 0.2501], ["O", "4e", 0.1583, 0.6781, 0.6033], ["O", "4e", 0.1635, 0.548, 0.4208], ["O", "4e", 0.2371, 0.5387, 0.2347], ["O", "4e", 0.3286, 0.7066, 0.9201], ["O", "4e", 0.3867, 0.1142, 0.2433], ["O", "4e", 0.3975, 0.0349, 0.6078], ["O", "4e", 0.3979, 0.5791, 0.5774], ["O", "4e", 0.4109, 0.7452, 0.7521]], "relaxed_in": "r²SCAN", "starting_structure": "a measured one from the Crystallography Open Database"}, "ground_state": {"method": "r²SCAN", "program": "our DFT code", "energy_above_hull_meV_per_atom": 0, "magnetic_order": "none"}, "notes_on_the_results": {"notes": ["Charges from +4 to −2 were calculated, in a supercell of 136 atoms whose images lie 14.8 Å apart. There, at one mean-value k-point, away from Γ, VASP relaxed 27 defect structures with PBEsol, and then, with r²SCAN, the best at each charge that the defect held. A relaxation stops, often at its first step in the second functional, once it is predicted to gain under 4 meV more in the first or 8 meV in the second, and that gain is counted. One that runs out of steps may have up to 50 meV left. The size correction (after Kumagai and Oba) uses a static permittivity of 9 to 34 by axis. Of two sites it is on the one that is lowest at a charge of 0, by 0.01 eV in PBEsol. Its other charges were started only there, and on another site its levels may differ.", "VASP then ran HSE06 on eight of the defect's structures and on the perfect cell, with the atoms held. Those are the states that were stable in r²SCAN or might become so, and the hybrid hasn't tested any other charge. The valence-band top is the perfect cell's highest level, moved by r²SCAN's step from its k-point to the true top, and the gap of 4.3 eV is HSE06's by our DFT code. These values leave out spin–orbit coupling, which narrows the ground state's gap by 0.07 eV.", "As the Fermi level rises through the gap, the defect's charge goes from +4 to 0, then −2. (+4/0) lies 1.06 eV above the valence-band top and 3.27 eV below the conduction-band bottom. It takes more than one electron at once (negative U), and there the charge +3 lies 0.62 eV higher, +2 lies 1.30 eV higher and +1 lies 0.95 eV higher. (0/−2) lies 2.90 eV above the valence-band top and 1.43 eV below the conduction-band bottom. It takes more than one electron at once (negative U), and there the charge −1 lies 0.38 eV higher.", "Counting from the valence-band top, the study from r²SCAN's energies, in the same gap, has (+4/0) at 1.02 eV; (0/−2) at 2.94 eV.", "At a charge of 0, it has 5 O at 2.36 to 2.65 Å, where Cs had 10 O at 3.21 to 3.87 Å (of which 6 O are now 3.88 to 5.12 Å away), and lies 1.5 Å off the site. At a charge of −2, it has 4 O at 2.30 to 2.96 Å, where Cs had 10 O at 3.21 to 3.87 Å (of which 6 O are now 3.69 to 5.18 Å away), and lies 1.2 Å off the site, and one O atom has moved 1.1 Å towards the defect's site. At a charge of +4, with two unpaired electrons and 99% of the atoms' spin on two O, it has 7 O at 2.32 to 3.74 Å, where Cs had 10 O at 3.21 to 3.87 Å (of which 3 O are now 4.11 to 5.39 Å away), and lies 1.4 Å off the site, and one O atom has moved 2.3 Å towards the defect's site, and two O have formed a bond of 1.22 Å.", "At a charge of +4, HSE06 leaves a force of 1.4 eV/Å, net of any in the perfect cell, on an atom, so that state might gain up to some tenths of an eV by relaxing.", "Each charge's spin was chosen at a k-point that splits degenerate levels, and in PBEsol unless another came close there, so a higher one may be the true one. An electron that might trap itself beside it wasn't sought. This Na has its usual valence at a charge of 0, so at −2 the last electrons may be trapped on the host's atoms beside it. Only the nearest neighbours are listed, so longer bonds may be left out.", "In the study in r²SCAN, but for the move of the valence-band top to HSE06's, the last hole at a charge of +4 is bound hardly more deeply, if at all, than one that traps itself in the perfect crystal, which gains 0.73 eV with its self-interaction avoided. So it may belong or pass to the host, and that charge may not be stable. In the study in r²SCAN, the last electron at a charge of −2 is bound hardly more deeply, if at all, than one that traps itself in the perfect crystal, which gains 1.68 eV with its self-interaction avoided. So it may belong or pass to the host, and that charge may not be stable. HSE06 often makes so wide a gap too narrow, by a few tenths of an eV or, in the widest, by over 2 eV, so levels may lie further from one edge or both than is given, and one just inside the true gap may be missed."], "on_the_method": {"known_error": "This sort of defect wasn't checked systematically, but donors' levels deeper than 0.1 eV were 0.3 eV from measured ones on average, and anion vacancies' 0.5 eV."}}, "run_times": {"this_property": ["Our DFT code, r²SCAN single point (68 atoms, 12 k-points): 31 s on 16 vCPUs (Intel Xeon).", "Our DFT code, HSE06 single point with band energies (68 atoms, 4 k-points, bands at 2 k-points): 6.9 min on 32 vCPUs (Intel Xeon).", "Our DFT code, r²SCAN single point with band energies (68 atoms, 16 k-points, bands at 4 k-points): 35 s on 16 vCPUs (Intel Xeon).", "Our DFT code, r²SCAN DFPT Γ-point phonons, permittivity and Born charges with their ground state (68 atoms, 12 k-points, further k-points of its own for the field's response): 17 min on 16 vCPUs (Intel Xeon).", "pydefect, finite-size charge corrections, 47 runs: 2 to 12 s each on 4 vCPUs, summing to 2.7 min.", "Its runs, timed or not, include those on the perfect crystal, and the semilocal search for the defect's structures."]}}